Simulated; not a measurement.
{"film": "amorphous In–Ga–Zn oxide (In:Ga:Zn = 1:2:1)", "defect": "one added H", "method": "Plane-wave PAW DFT in VASP 6.6.1, with the potentials In_d, Ga_d_GW, Zn, O and H, at 450 eV, in a periodic amorphous cell of about 72 metal atoms, made self-consistent at the one k-point (¼, ¼, ¼). Each run begins with a rough one in PBEsol, which in a charged cell gives a BRMIX warning, as it starts from neutral atoms. Every run is a single point at a structure that r²SCAN relaxed in our DFT code, in a cell that a learned potential had quenched. A defect's structure is a minimum from a search about one site. It needn't be the lowest there, nor its charge the stable one. The cell has one defect for about 100 O, and a uniform background cancels any charge. Its O are matched to the perfect film's by the least movement, which also names any vacant site, and a distance from the defect is from the nearest of that site and its H. r²SCAN and LAK are meta-GGAs, and HSE06 is a screened hybrid. A shift is a core electron's binding energy, as XPS sees it, less its element's mean in the perfect cell. An initial-state shift has no hole, and is that of the depth of r²SCAN's 1s level, for the metals too. A shift with the hole comes from the cost in total energy of taking an electron from one atom's O 1s, In 3d, Ga 2p or Zn 2p shell and out of the cell, while the valence electrons relax, without spin, and the atoms and the other core electrons are held. That cost less the 1s level's depth is set against its mean over eight O, or two atoms of that metal, drawn at random from the perfect cell, and the difference is added to the initial-state shift. A defect's cell is aligned with the perfect one on the levels of the half of the atoms that lie furthest from the defect. The atoms described are any hydroxyl's O, the nearest metal to any H on metal and, where electrons are trapped, the nearby metal or pair of metals whose spheres gain most s electrons in r²SCAN. Beside an H, those must also match the metals that hold the electrons in our DFT code. If that leaves no O or no metal, the most changed one is added, which is that within 4 Å whose 1s level the defect moves most, up or down. In, Ga and Zn count as bonded to O within 2.65, 2.35 and 2.5 Å, and to H within 2.45, 2.2 and 2.25, and H to O within 1.3.", "film's_making": "The film is modelled by 8 cubic, periodic and stoichiometric cells of 171 atoms, with no surface and no hydrogen of their own. A learned potential cooled each from a melt, at 10 K/ps from 1,900 to 700 K, at no pressure. r²SCAN relaxed the cells to zero pressure, though a cube keeps a shear stress of about 1 GPa, and aged them: it put a vacancy (neutral, and +2) or a proton at each O, or a hydride beside each metal atom, relaxed, undid that and relaxed again, and kept any form that was over 0.04 eV lower with no O–O or metal–metal bond. A wider search can still find lower ones. A sputtered or ALD film isn't made so, and its structure may differ.", "known_errors": "An initial-state shift can have the wrong sign beside a defect: in our first 450 or so defects, r²SCAN's hole added 0.4 to 1.0 eV at a hydroxyl, and took 0.3 to 1.0 eV from a metal with trapped electrons, 0.2 ± 0.1 from a hydride's metal and 0.1 ± 0.2 from an O beside a vacancy. Beside a charged defect that was alone, with no free carriers, the shifts would be roughly 0.2 eV higher for each positive charge and lower for each negative one, which can be 100% of them, and that isn't added. The few drawn atoms leave the zero of the shifts with a hole unsure by about 0.04 eV, or 8% of a shift of 0.5 eV. In five defects' cells, a cutoff of 600 eV or four k-points moved r²SCAN's shifts by at most 0.01 eV, or 2% of their mean size. Between gases, such shifts were within about 5% of those of PySCF with all electrons, though each metal had only two or three gases. No larger cell was tried, and no second code has repeated a film.", "lab_check": "Against hydroxyls' measured O 1s shifts in eight crystalline hydroxides and oxyhydroxides, r²SCAN's were 14% (0.16 eV) off on average, mostly too small, which passes our bar of 25%. LAK's and HSE06's were 12% off. In amorphous InGaZnO₄, ZnGa₂O₄ and ZnAl₂O₄, seven separations of O 1s from a metal's line, less the same in that metal's own oxide, were 92% (0.23 eV) off in r²SCAN, which misses that bar, though the sources themselves scatter by 0.1 to 0.3 eV. The shifts of metal–metal bonds in GaSe and InSe had the right sign and were 33% too small, but are too few for a test. No shift at a vacancy or a hydride was checked.", "series": "XPS shifts: added H atoms in amorphous In–Ga–Zn oxide (In:Ga:Zn = 1:2:1)", "cell": {"name": "cell 4, site 139", "atoms_with_no_defect": "In18 Ga36 Zn18 O99", "side_Å": 12.97, "film's_density_g/cm³": 5.66}, "charge": "+1", "hydrogen_is": "a hydroxyl", "atoms_within_4_Å_of_the_defect_or_described_below,_by_their_numbers_in_this_cell,_xyz_in_Å": "H 171: 0.00 0.00 0.00; O 76: -0.62 -0.70 -0.28; O 94: 1.69 0.75 -0.01; Ga 30: 0.73 -1.75 -1.24; Zn 57: -1.77 -1.17 1.20; Ga 36: 0.82 2.19 0.87; O 139: 1.56 -1.93 0.79; Zn 62: -1.75 -0.01 -2.08; Ga 45: 2.58 -0.45 1.22; O 155: -0.05 1.62 2.40; O 150: -0.42 2.96 -0.32; O 92: -0.18 -1.11 -2.82; Ga 42: 2.69 0.50 -1.61; O 153: 2.45 -1.36 -1.73; O 158: -2.84 1.32 -1.09; O 89: -3.04 0.13 1.75; O 165: -0.94 -2.49 2.44; O 126: 1.75 1.32 -2.90; Ga 26: -2.27 2.84 -0.36; O 108: 2.58 0.86 2.48; O 138: -0.98 1.39 -3.30; Ga 29: 0.92 -2.97 2.14; O 134: 0.60 -0.94 3.66; O 129: 0.31 -3.49 -1.60; In 4: -2.12 1.65 2.90; Ga 51: 0.45 0.26 -3.96", "atoms": [{"line": "O 1s of atom 76", "is": "a hydroxyl's O", "neighbours_(and_how_many_O_each_metal_has)": "Zn at 1.94 Å (4 O), Ga at 1.96 Å (5 O), Zn at 2.23 Å (5 O); H at 0.978 Å", "from_the_defect_Å": 0.98, "in_the_perfect_film": "Ga at 1.83 Å (5 O), Zn at 1.86 Å (4 O), Zn at 2.00 Å (5 O)", "moved_from_there_Å": 0.1, "initial-state_shift_in_r²SCAN_eV": 1.25, "of_which_the_change_from_the_perfect_film_eV": 1.8, "shift_with_the_hole_eV": {"r²SCAN": 1.93, "LAK": 2.06, "HSE06": 1.95}}, {"line": "Ga 2p of atom 30", "is": "the most changed metal within 4 Å", "neighbours": "O at 1.83, 1.84, 1.93, 1.96 and 2.20 Å; nearest metal Ga at 3.01 Å", "from_the_defect_Å": 2.26, "in_the_perfect_film": "O at 1.83, 1.85, 1.86, 2.09 and 2.14 Å; nearest metal Ga at 2.97 Å", "moved_from_there_Å": 0.25, "initial-state_shift_in_r²SCAN_eV": 0.18, "of_which_the_change_from_the_perfect_film_eV": 0.48, "shift_with_the_hole_eV": {"r²SCAN": 0.2, "LAK": 0.23, "HSE06": 0.19}}], "other_atoms_within_4_Å": {"columns": "the atom (and its neighbours), its distance from the defect in Å, its initial-state shift in r²SCAN, and the change in that from the perfect film, in eV", "rows": ["O 94 (Ga3) 1.85 0.56 0.29", "Zn 57 (4 O) 2.44 0.46 0.38", "Ga 36 (4 O) 2.50 0.24 0.00", "O 139 (Ga3) 2.61 0.16 0.02", "Zn 62 (5 O) 2.72 -0.17 0.39", "Ga 45 (4 O) 2.89 0.37 0.14", "O 155 (InGa2) 2.90 -0.01 -0.28", "O 150 (InGa2) 3.00 0.34 -0.05", "O 92 (Ga2Zn, was Ga3Zn) 3.04 -0.48 0.07", "Ga 42 (4 O) 3.18 -0.04 0.23", "O 153 (Ga2Zn) 3.30 0.08 0.23", "O 158 (InGaZn) 3.32 -0.27 0.13", "O 89 (In2Zn) 3.51 -0.23 0.04", "O 165 (InGa2Zn) 3.61 0.82 0.11", "O 126 (InGa2) 3.63 -0.26 0.09", "Ga 26 (4 O) 3.66 0.24 0.03", "O 108 (InGa2) 3.68 -0.40 -0.20", "O 138 (Ga2Zn) 3.71 -0.62 0.02", "Ga 29 (4 O) 3.78 0.33 0.02", "O 134 (Ga2Zn) 3.83 -0.61 -0.06", "O 129 (InGa2) 3.85 0.38 0.36", "In 4 (6 O) 3.95 -0.18 -0.07", "Ga 51 (5 O) 4.00 -0.34 0.05"]}, "initial-state_shifts_in_r²SCAN_of_the_cell's_98_O_other_than_a_hydroxyl's": {"mean_change_from_the_perfect_film_of_the_14_within_4_Å_eV": 0.06, "greatest_eV": {"here": 0.82, "at_the_same_sites_in_the_perfect_film": 0.71}, "number_over_+0.8_eV": {"here": 1, "at_the_same_sites_in_the_perfect_film": 0}}, "rough_addition_to_the_shifts_beside_the_defect_if_it_were_alone,_with_no_background_or_free_carriers,_as_a_point_charge_in_the_film's_calculated_static_permittivity_eV": 0.21, "mean_seconds_for_one_hole_on_16_vCPUs,_with_the_last_two_starting_from_r²SCAN's_orbitals": {"the start in PBEsol": 300, "r²SCAN": 556, "LAK": 545, "HSE06": 3030}, "run_times": ["r²SCAN ground state, with core levels and field gradients, in VASP, 2 runs (171 to 172 atoms): 886 to 1,137 s each on 16 vCPUs (AMD EPYC).", "single points with a core hole in r²SCAN, then LAK, then HSE06, in VASP, 2 runs (172 atoms): 3,907 to 4,958 s each on 16 vCPUs (AMD EPYC).", "LAK ground state, with core levels and field gradients, in VASP (172 atoms): 990 s on 16 vCPUs (AMD EPYC).", "HSE06 ground state, with core levels and field gradients, in VASP (172 atoms): 3,525 s on 16 vCPUs (Intel Xeon)."]}